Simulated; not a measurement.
{"formula": "Sc2TiAuN", "space_group": "P4/mmm", "property": "orbital make-up of the electronic states", "method": {"name": "r²SCAN, with Löwdin's projections of the states", "program": "our DFT code", "known_error": "In our tests on 61 crystals, our DFT code and VASP agreed within 0.05 eV on a centre and 1 point on a share nine times in ten, but another choice of orbitals often changes a share by 10 to 60% of itself, and typically moves a centre by 0.1 eV, or by 0.3 for an early metal's d and 0.7 for a metal's p."}, "notes": ["Our DFT code projects the states on free atoms' orbitals, made orthogonal by Löwdin's method, and our own script averages over energy, so counts and shares are approximate.", "A shell's centre is the mean energy of the middle 80% of its filled states, over all its element's atoms, and its marks are the means around their 10% and 90% points. Its count includes its share of the bonds, so a formally empty shell has one too.", "What a shell has below the lowest energy that is counted, as in the 2s bands of N, O and F, is left out, so its count can be short.", "Energies are from the Fermi level, and states are counted down to −12 eV. A shell may have gaps between its marks, so its centre is a mean and needn't be a level. Weight in a distant band can pull a mark far out, and the centre too.", "Densities of states are of both spins, and are converged to about 5%, except beside narrow peaks and in dips. Those at the Fermi level are averaged over about 0.1 eV, so beside a steep edge they take in its tail.", "The rest of the states lies in shells that aren't named, such as most elements' outer s, or in no orbital, as between the atoms. Most metals' empty p shells aren't projected on, so their neighbours' counts and shares take in part of that weight.", "The d shell of Sc is wide enough to take in part of the neighbours' states, so its weight in the filled states and at the Fermi level can be too high.", "These states are calculated without spin–orbit coupling, which would split Au 5d."], "values": {"filled_shells": {"Sc 3d": {"electrons_per_atom": 1.8, "centre_eV": -2.18, "lower_mark_eV": -5.3, "upper_mark_eV": -0.2}, "Ti 3d": {"electrons_per_atom": 2.7, "centre_eV": -1.75, "lower_mark_eV": -5.1, "upper_mark_eV": -0.2}, "Au 5d": {"electrons_per_atom": 9.5, "centre_eV": -4.74, "lower_mark_eV": -5.2, "upper_mark_eV": -4.1}, "N 2p": {"electrons_per_atom": 4.2, "centre_eV": -4.55, "lower_mark_eV": -5.9, "upper_mark_eV": -3.5}}, "states_at_the_fermi_level_per_eV_per_atom": 0.55, "mean_states_per_eV_per_atom_in_ranges_from_the_fermi_level": {"−1.5 to 0 eV": 0.69, "−0.3 to 0 eV": 0.9, "0 to 0.3 eV": 0.41, "0 to 1.5 eV": 0.65}, "shares_at_the_fermi_level_percent": {"Sc 3d": 40, "Ti 3d": 39, "Au 5d": 4, "N 2p": 1, "the rest": 16}, "states_at_the_fermi_level_per_eV_per_atom_of_its_element": {"Sc 3d": 0.54, "Ti 3d": 1.07, "Au 5d": 0.1, "N 2p": 0.033}}, "structure": {"cell": {"a": 4.369, "c": 4.133}, "sites": [["Sc", "2e", 0, 0.5, 0.5], ["Ti", "1a", 0, 0, 0], ["Au", "1c", 0.5, 0.5, 0], ["N", "1b", 0, 0, 0.5]], "relaxed_in": "r²SCAN", "starting_structure": "a calculated one from the Alexandria database"}, "ground_state": {"method": "r²SCAN", "program": "our DFT code", "energy_above_hull_meV_per_atom": 42, "magnetic_order": "none"}, "notes_on_the_results": {"notes": ["Within 1.5 eV of the Fermi level the density of states, per eV and atom and averaged over about 0.1 eV, is highest (1.19) at −0.30 eV. It stays above half of that from −0.83 to −0.03 eV. Within 1.5 eV of the Fermi level it is lowest (0.35) at +0.30 eV."]}, "run_times": {"this_property": ["Our DFT code, r²SCAN single point with density of states (5 atoms, 576 k-points, 3,600-point k-mesh for the density of states): 21 s on 4 vCPUs (AMD EPYC)."]}}